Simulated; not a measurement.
{"formula": "Sc2RuZn3", "space_group": "R-3m", "property": "surface energy and work function", "of": {"face": "(0 1 -1 2)", "termination": "half a plane of Zn, with Sc at 0.90 Å beneath it as cut"}, "method": {"name": "r²SCAN on a slab", "program": "dft", "known_error": "In our r²SCAN tests, work functions were 0.2 eV too low on average and up to 0.7 (37 faces of 16 crystals), and five elements' mean surface energies within 21% of measurement; compounds' are untested."}, "notes": ["The surface stress is rough: in our test on one face of a metal, it went from 0.8 to 1.9 N/m with the mesh and the thickness.", "The cut leaves half of one plane on each side, and a face that ends in a whole plane can have very different values.", "The slab is bare and stoichiometric. A learned potential (PET-OMat) chose its cut and starting positions, from which r²SCAN relaxed it. A reconstruction may have been missed, and no other thickness was tried."], "values": {"surface_energy_J_per_m2": 1.63, "work_function_eV": 3.67, "tensile_surface_stress_averaged_over_directions_N_per_m": 1.6, "outer_atoms_move_out_from_slab_middle_A": {"Zn": -0.15}}, "structure": {"cell": {"a": 5.074, "c": 13.049}, "sites": [["Sc", "6c", 0, 0, 0.3729], ["Ru", "3a", 0, 0, 0], ["Zn", "9d", 0.5, 0, 0.5]], "relaxed_in": "r²SCAN", "starting_structure": "a calculated one from the Alexandria database", "slab": {"atoms": 48, "thickness_A": 14.6, "surface_cell": {"a": 5.07, "b": 10.49, "gamma": 90.0}}}, "ground_state": {"method": "r²SCAN", "program": "dft", "energy_above_hull_meV_per_atom": 6, "magnetic_order": "none"}, "notes_on_the_results": {"notes": ["The cut breaks 30.1 Sc–Zn (3.03 to 3.06 Å), 7.5 Ru–Zn (2.62 Å), 7.5 Sc–Ru (2.97 Å), 7.5 Sc–Sc (3.11 Å) and 7.5 Zn–Zn (2.54 Å) bonds per nm², for the two new faces together.", "Another cut of this face gives 1.65 J/m², as the mean of its two sides."]}, "run_times": {"this_property": ["The learned potential PET-OMat, first guess at the structure, which DFT may not use (6 atoms): 6 s on 4 vCPUs (AMD EPYC).", "The learned potential PET-OMat, screening and relaxations of candidate slabs, 4 runs (at most 112 atoms): from 54 s (1 face) to 2.5 min (12 faces) on 16 vCPUs, summing to 5.4 min.", "r²SCAN relaxation in a fixed cell, 6 runs (cell with vacuum): from 24 s (24 atoms, 64 k-points, 5 steps) to 5.4 min (48 atoms, 35 k-points, 11 steps) on 16 vCPUs, summing to 11 min.", "r²SCAN single point, 6 runs (cell with vacuum): from 28 s (24 atoms, 121 k-points) to 3.2 min (48 atoms, 77 k-points) on 16 vCPUs, summing to 7.7 min.", "r²SCAN single point, 2 runs (6 atoms): 47 s (1,815 k-points) and 97 s (2,178 k-points) on 4 vCPUs (Intel Xeon).", "r²SCAN single point, 2 runs: 54 s (6 atoms, 1,936 k-points) and 1.9 min (12 atoms, 1,188 k-points) on 4 vCPUs (Intel Xeon 6975P-C).", "r²SCAN single point (12 atoms, 1,232 k-points): 9 s on one H100 GPU.", "Together these used 6.9 vCPU-hours and 9 s of an H100.", "These runs were for 6 cuts of its faces together."]}}